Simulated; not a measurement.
{"title": "Diffusion of Pt through IrSi, by Si vacancies", "series": ["Guests in IrSi, on the Si site", "Pt in silicides, on a non-metal's site"], "method": "Plane-wave PAW DFT in our DFT code, in a neutral periodic cell of the ideal crystal, of fixed size, at 0 K, with no zero-point energy or spin–orbit coupling. The learned potential PET-OMat-S 1.0 proposed starting structures, and gives none of the values. r²SCAN relaxed them with quicker settings: a 2×2×2 k-mesh, a smearing of 0.2 eV, coarser grids, larger cores for a host's late metals, and plane waves that fade out around 390 eV. r²SCAN's energies are single points at those structures, on a 6×6×5 mesh (interpolated from a coarser one) with that cutoff at 570 eV and a search for lower electronic and magnetic states, and are extrapolated from a smearing of 0.1 eV to none. PBEsol, RPBE and optB86b-vdW gave single points on the coarse mesh, with spin only where r²SCAN has moments and with those structures stretched to each one's own lattice, and take r²SCAN's correction for the mesh.", "search": "The potential found 39 forms and tried 143 paths between them. r²SCAN then made 23 relaxations, screened the saddles that could matter by single points, and made 11 climbing-image elastic bands, from bent starts. No saddle's vibrations were calculated. The search allows one vacancy, within 4.9 Å of the guest, and at most one host atom on a wrong site, so it leaves out clusters of vacancies. This is diffusion through the perfect lattice, while in a real film grain boundaries are often much faster.", "definitions": "The migration barrier is the highest saddle of the lowest path found on which the guest can travel without end, over the defect's lowest form. The pair has to travel as a whole, so the vacancy must also get round the guest, or leave it and come back. A binding energy is positive where the two attract. The activation energies are the highest saddle over the lone guest on its site, with and without the cost of making the vacancy, and hold at low temperature while few guests are paired. But where a vacancy costs less than the binding energy, most guests on these sites are paired in equilibrium, so the one with equilibrium vacancies counts from the pair, and equals the migration barrier. Clusters aren't allowed for. A guest that prefers another sort of site has to pay that difference too. A removed host atom goes to a reservoir at either of two limits. Each is where the host meets that pure element (face-centred cubic Ir; diamond-cubic Si) or, if that comes first, where the other element's vacancies cost nothing. Each method has its own limits, which are named as in r²SCAN. These are outer bounds, which ignore antisites, the host's other compounds and any that the guest would form. A relaxation volume is by how much the defect would swell the crystal at a fixed shape (which the bulk modulus also assumes), and directions are on the conventional cell's three axes.", "known_errors": "Against measurements, the main method's activation energies with equilibrium vacancies, taken at a pure element's chemical potential or midway between the two and not at these records' narrower limits, were 51% off on average (2.25 eV, and at worst 101% too high, for Mo in MoSi₂) for 10 cases in TiC, ZrC, NbC, NiAl, MoSi₂, TiSi₂, CoSi₂ and TiN, and 9 were too high. That misses our mark for the values. The other functionals erred alike. The cell's size and the search's limits explain a part. The rest, which wasn't tested, is probably that real samples are off stoichiometry, and diffuse by clusters of defects or along boundaries. So diffusion in a real film may be many decades faster. The barrier wasn't checked apart from the other terms. In tests, a final mesh 1.6 times as dense moved 9 barriers by 0.01 eV on average (0.4% of their size, and 0.03 eV at most), and 21 vacancies' formation energies by 0.03 eV on average (1.4% of their size, and 0.13 eV at most). Cells of twice the size moved 14 barriers by 0.09 eV on average (3.0% of their size, and 0.39 eV at most), and 12 vacancies' formation energies by 0.07 eV on average (2.3% of their size, and 0.29 eV at most). VASP in our DFT code's place moved 7 barriers by 0.01 eV on average (0.3% of their size, and 0.02 eV at most), and 4 vacancies' formation energies by 0.01 eV on average (0.3% of their size, and 0.02 eV at most). The search can miss a lower path or form. Of 53 routes that a test searched again, twice as hard and with other potentials, 4 ended with a saddle or a resting form over 0.1 eV lower, and 2 with one that much higher, by up to 23% of the barrier. Binding energies are less sure in proportion. The denser mesh moved 7 of them by 0.03 eV on average (9% of their size, and 0.06 eV at most), and the larger cells moved 10 by 0.04 eV (10%, and 0.14 eV at most).", "doubts": ["Some of these results are doubtful; see the notes after them."], "host": {"name": "IrSi", "structure": "MnP type", "space_group": "Pnma (62)", "r²SCAN lattice constants, Å": [5.54, 3.259, 6.265], "r²SCAN bulk modulus, GPa": 242, "supercell": "96 sites, at least 11.61 Å from their images", "formation energy, eV per atom": {"r²SCAN": -0.73, "PBEsol": -0.73, "RPBE": -0.66, "optB86b-vdW": -0.65}, "r²SCAN mean Bader charges, e": {"Ir": -1.32, "Si": 1.32}, "r²SCAN chemical potentials, in eV from the pure elements'": {"Ir-rich": {"Ir": 0.0, "Si": -1.46}, "Si-rich": {"Ir": -1.46, "Si": 0.0}}}, "values": {"migration barrier, eV": {"r²SCAN": 0.79, "PBEsol": 0.75, "RPBE": 0.72, "optB86b-vdW": 0.76}, "vacancy's formation energy, eV": {"against pure Si": {"PBEsol": 3.62, "RPBE": 3.24, "optB86b-vdW": 3.47}, "Ir-rich": {"PBEsol": 2.17, "RPBE": 1.91, "optB86b-vdW": 2.17}, "Si-rich": {"PBEsol": 3.62, "RPBE": 3.24, "optB86b-vdW": 3.47}}, "activation energy with equilibrium vacancies, eV": {"Ir-rich": {"PBEsol": 2.56, "RPBE": 2.14, "optB86b-vdW": 2.48}, "Si-rich": {"PBEsol": 4.02, "RPBE": 3.46, "optB86b-vdW": 3.77}}, "binding energy of the lowest pair, eV": {"r²SCAN": 0.52, "PBEsol": 0.36, "RPBE": 0.49, "optB86b-vdW": 0.45}, "activation energy at a fixed concentration of vacancies, eV": {"r²SCAN": 0.26, "PBEsol": 0.39, "RPBE": 0.23, "optB86b-vdW": 0.31}, "r²SCAN binding energy of a pair 4.87 Å apart, partly with the quicker settings, eV": 0.1, "the path's highest hop that moves the guest": {"in which": "the guest moves 1.11 Å", "its top over the lowest pair, eV": {"r²SCAN": 0.25, "PBEsol": 0.15, "RPBE": 0.18, "optB86b-vdW": 0.15}}, "directions": "That barrier is for travel along [0 1 0] or any equivalent. A vacancy that goes further than 4.9 Å from the guest wasn't tried, and might open more directions at that barrier.", "migration barrier in all three dimensions (an upper bound), eV": {"r²SCAN": 1.98, "PBEsol": 1.99, "RPBE": 1.79, "optB86b-vdW": 1.81}}, "rates": {"about": "Each is log₁₀ of a rate in s⁻¹, as ν exp(−E/kT) with that functional's energy. ν is 7.2 THz, the frequency in a sine-shaped well of the limiting hop's r²SCAN height, length and mass. That leaves out the entropy and the number of equivalent hops, which can add two or more decades, and an error of 0.1 eV is 0.75 decades at 400 °C.", "one pair's passages over the highest saddle": {"100 °C": {"r²SCAN": 2.3, "PBEsol": 2.7, "RPBE": 3.1, "optB86b-vdW": 2.6}, "400 °C": {"r²SCAN": 7.0, "PBEsol": 7.2, "RPBE": 7.5, "optB86b-vdW": 7.2}, "800 °C": {"r²SCAN": 9.2, "PBEsol": 9.3, "RPBE": 9.5, "optB86b-vdW": 9.3}}}, "the lowest form, in r²SCAN": {"form": "The guest is on a site of Si, 0.13 Å from its centre. Empty site: Si (2.6 Å from the guest).", "guest's nearest atoms' distances, Å": {"Si": [2.49, 3.12], "Ir": [2.58, 2.64, 2.65, 2.65, 2.74, 2.78]}, "guest's Bader charge, e": -0.39, "guest's Bader volume, Å³": 18.6, "guest's moment, μB": 0.0, "relaxation volume, Å³": 0.8, "atoms around the guest (x y z from it, Å)": "Si -1.84 1.51 -0.76; Ir -0.91 -1.81 1.59; Ir -0.84 0.10 -2.50; Ir 1.91 0.02 -1.84; Ir -0.96 1.93 1.55; Ir 1.85 -1.79 0.94; Ir 1.84 1.87 0.92; Si 0.07 -3.12 -0.12; Si 0.13 3.31 -0.09; Si -2.50 0.04 2.26"}, "the highest saddle, in r²SCAN": {"on a hop in which": "an atom of Si moves 1.58 Å", "that atom's nearest atoms' distances, Å": {"Pt": [2.27], "Ir": [2.32, 2.38, 2.43, 2.53, 2.92], "Si": [2.82]}, "guest's nearest atoms' distances, Å": {"Si": [2.27], "Ir": [2.6, 2.63, 2.64, 2.68, 2.7, 2.71]}, "guest's Bader charge, e": -0.66, "guest's Bader volume, Å³": 18.4, "guest's moment, μB": 0.0, "relaxation volume, Å³": 3.7, "atoms around the guest (x y z from it, Å)": "Si -2.15 0.62 -0.40; Ir 1.74 0.04 -1.94; Ir -1.11 -1.79 1.58; Ir 1.66 -1.84 0.92; Ir 1.64 1.91 0.90; Ir -1.15 1.90 1.54; Ir -1.05 0.10 -2.50; Si -0.15 -3.08 -0.17; Si -0.13 3.23 -0.17; Si 2.57 0.04 2.19"}, "path": {"about": "Energies here are r²SCAN's with the quicker settings, over form A, which is the lowest with the final ones. These hops can be repeated without end, and each round advances the guest by 1.63 Å along [0 1 0] on average.", "forms": {"A": {"energy, eV": 0.0, "form": "The guest is on a site of Si, 0.13 Å from its centre. Empty site: Si (2.6 Å from the guest)."}, "B": {"energy, eV": 0.62, "form": "The guest is on a site of Si, 0.16 Å from its centre. Empty or shared sites: Si (2.8 Å from the guest), Si (2.8 Å from the guest). An atom of Si lies off the sites, 2.27 Å from the guest."}, "C": {"energy, eV": 0.2, "form": "The guest lies off the sites, 0.81 Å from the nearest. Empty sites: Si (0.8 Å from the guest), Si (1.9 Å from the guest)."}}, "hops": [{"from": "A", "to": "B", "in which": "an atom of Si moves 1.58 Å", "top, eV": 0.76}, {"from": "B", "to": "A", "in which": "an atom of Si moves 1.58 Å", "top, eV": 0.76}, {"from": "A", "to": "C", "in which": "the guest moves 0.73 Å", "top, eV": 0.2}, {"from": "C", "to": "C", "in which": "the guest moves 1.11 Å", "top, eV": 0.27}, {"from": "C", "to": "A", "in which": "the guest moves 0.73 Å", "top, eV": 0.2}]}, "notes_on_the_results": {"doubts": ["A host atom's hop limits the path, and atoms can take wrong sites well under its top. Cycles with two host atoms on wrong sites weren't tried, so the barrier is an upper bound."]}, "run_times": ["r²SCAN relaxation of the perfect supercell, in our DFT code (96 atoms): 40 s on 16 vCPUs (AMD EPYC).", "r²SCAN single points at the full cutoff, on the fine mesh with a search for lower electronic states, and on the coarse mesh, in our DFT code, 8 runs (95 to 96 atoms): 33 to 43 s each on one H100.", "single points in PBEsol, RPBE, optB86b-vdW, in our DFT code, 4 runs (95 to 96 atoms): 10 to 29 s each on one H100.", "relaxations of a reference crystal or molecule in each functional, in our DFT code, 8 runs (1 to 8 atoms): 8 to 105 s each on 8 vCPUs (AMD EPYC).", "a search for forms and paths with the learned potential PET-OMat-S 1.0, which only proposes structures (95 atoms): 1,265 s on 8 vCPUs (Intel Xeon).", "a stretch of the search for the lowest path, which is many r²SCAN relaxations and elastic bands, in our DFT code (95 atoms): 259 s on one H100.", "a search for single sites' forms with the learned potential PET-OMat-S 1.0, which only proposes structures, 2 runs (95 to 96 atoms): 88 to 325 s each on 4 vCPUs (AMD EPYC).", "r²SCAN relaxations of one site, in our DFT code, 2 runs (95 to 96 atoms): 99 to 155 s each on 8 vCPUs (AMD EPYC, Intel Xeon 6975P-C)."]}